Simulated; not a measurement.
{"formula": "Sr2FeReO6", "space_group": "C2/m", "property": "Bader charges", "method": {"name": "r²SCAN+U (U = 2.5 eV on Fe), with Bader's analysis of the density", "program": "our DFT code", "known_error": "In our tests on over 100 crystals, our DFT code's and VASP's mean charges of an element differed by 0.01 e in the median, and by about 0.3 e at most, in perchlorates, where our DFT code's match a calculation with all the electrons."}, "notes": ["A Bader charge is not an oxidation state: in a salt it's usually smaller, and in an alloy it also counts how the atoms share the space.", "Our own script averages the atoms' charges, and gives any maximum of the density on a bond between two like atoms of a non-metal or metalloid to those atoms.", "Electrons between the atoms, as in an electride, count as an atom's unless the density has a maximum there.", "The values leave out spin–orbit coupling.", "The remaining notes are on the crystal's structure and ground state.", "The magnetic orders were compared without spin–orbit coupling, which is strong on Re, and can change which is lowest.", "r²SCAN+U can choose the wrong magnetic order, or give one to a crystal that really has none.", "With a U, an order of the d orbitals can distort a crystal far more than it really does."], "caution": "The crystal's structure or ground state is in some doubt; see the notes after the results.", "structure": {"cell": {"a": 7.812, "b": 8.083, "c": 5.539, "beta": 134.62}, "sites": [["Sr", "4g", 0, 0.2487, 0], ["Fe", "2c", 0, 0, 0.5], ["Re", "2d", 0, 0.5, 0.5], ["O", "4h", 0, 0.2622, 0.5], ["O", "4i", 0.2148, 0, 0.4181], ["O", "4i", 0.3042, 0, 0.026]], "relaxed_in": "r²SCAN+U (U = 2.5 eV on Fe)", "starting_structure": "a calculated one from the Materials Project"}, "values": {"mean_charges_e": {"Sr": 1.64, "Fe": 1.57, "Re": 2.77, "O": -1.27}, "mean_basin_volumes_Å3": {"Sr": 15.8, "Fe": 8.6, "Re": 9.2, "O": 12.5}}, "ground_state": {"method": "r²SCAN+U", "program": "our DFT code", "energy_above_hull_meV_per_atom": 0, "magnetic_order": "ferrimagnetic"}, "notes_on_the_results": {"notes": ["The remaining notes are on the crystal's structure and ground state.", "The crystal's relaxation began in space group I4/m with 10 atoms in the primitive cell, and didn't keep that symmetry.", "The crystal comes out as a metal with its U, which suits insulators: a U favours moments, and an order of charges or orbitals that would open a gap can be missed."]}, "run_times": {"this_property": ["Our DFT code, r²SCAN+U single point with Bader charges (10 atoms, 810 k-points, spin-polarised): 38 s on 16 vCPUs (AMD EPYC)."]}}